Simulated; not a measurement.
{"property": "XPS core-level shifts at a defect", "host": "In₀.₅Ga₀.₅As, with In and Ga in alternate (001) planes (the real alloy is mostly random)", "formula": "InGaAs2", "space_group": "P-4m2", "defect": "Be on a site of Ga next to Si on a site of In", "symbol": "Be_Ga–Si_In(0)", "charge": 0, "series": ["Core-level shifts of Be in In₀.₅Ga₀.₅As, with In and Ga in alternate (001) planes (the real alloy is mostly random)", "Core-level shifts of Si in In₀.₅Ga₀.₅As, with In and Ga in alternate (001) planes (the real alloy is mostly random)", "Core-level shifts of the host's atoms around a guest on a site of Ga next to Si on a site of In in In₀.₅Ga₀.₅As, with In and Ga in alternate (001) planes (the real alloy is mostly random)"], "method": "Every value is calculated by DFT, and not measured, in the plane-wave PAW program VASP 6.6.1. The cell has 216 sites, on a lattice from r²SCAN in our DFT code, with one mean-value k-point, a cutoff of 410 eV, a finer grid for the density than usual and the PAW files As_GW, Be_GW, Ga_GW, In and Si_GW. The start is the lowest state of this charge in an earlier search of many sites, shapes and spins, in r²SCAN and HSE06. Its relaxation is in the meta-GGA r²SCAN, as a closed shell. That state's bonds, charges and core levels are used to choose at most three atoms, within 5.5 Å of the defect. On that structure, r²SCAN, the screened hybrid HSE06 and the GGA PBEsol give each one's binding energy as the difference of two total energies (ΔSCF), without and with a whole core hole. Its electron leaves the cell, the valence electrons relax, and the atoms and the other core electrons are held. The hole has no spin, and there is no spin–orbit coupling. Such an energy holds a constant of the PAW file, so only its shift is given, from a reference in the same supercell. Our own code aligns each cell with the perfect one by its far atoms' core levels, and takes out the potential of a charged defect's images, as Kumagai and Oba's point charges (Phys. Rev. B 89, 195205) in the crystal's calculated static permittivity. Bader charges are from critic2, with the smooth valence density summed in the whole density's basins, so they can differ from all-electron ones. The warm-ups start from neutral atoms' density, which in a charged cell draws a harmless warning from VASP's mixer (BRMIX).", "definitions": "A positive shift is to a higher binding energy. It's that between two peaks of one sample, with one Fermi level, in the limit of few defects. A defect that moves the Fermi level also moves all the peaks together, which isn't counted. A charged defect's own potential is counted, with no screening by free carriers or by a nearby defect of the other sign. The initial-state part is from the Kohn–Sham core level in the ground state, and the screening part is the rest, which is negative where the electrons screen the hole better than at the reference. The final state is the one that an SCF with a closed shell reached, and there are no satellites, widths or intensities. Few atoms lie beside a dilute defect, so a shift doesn't show that its peak could be seen. A small v is a vacancy.", "lab_check": "This method missed its lab check, whose mark was a mean miss of 25%. On 36 shifts of a host's atom with one or two known bonds changed, r²SCAN's mean miss was 0.63 eV, or 56% of the measured shifts' mean size (59% in HSE06 and 52% in PBEsol). Of the 34 that were measured at 0.3 eV or more, it gave 33 the right sign and 1 almost no shift, but it gave the smaller shift of Si–H in silicon the wrong sign. All are lines of O, C, Si, Ge or As, so no metal's line was checked, and none was measured at a lone defect in a bulk crystal. They are of the same bond at a surface, at an interface or in a film, where its strain, screening and charge differ. Our shift was too large in 13 of the 14 where our defect was charged (mostly O–H), and too small in 15 of the 22 where it was neutral. On 6 shifts between two forms of a guest, mostly in heavily doped or implanted samples, r²SCAN's mean miss was 2.55 eV (89%), with every sign right. Most of that miss is from two shifts in SiO₂ between forms of opposite charge, which it made about 2.5 times too large.", "known_error": "In our tests in r²SCAN, a cell about twice as large moved 35 shifts at 16 charged defects by a mean 0.02 eV (1.5% of their mean size) and at most 0.08, and 12 shifts at 6 neutral ones by a mean 0.04 eV (6%) and at most 0.15, at a deep defect in silicon. A cutoff of 600 eV with harder PAW files for the light elements moved 20 shifts by a mean 0.01 eV (0.7%). Like atoms' core levels in the perfect cells differ by up to 0.04 eV, and mostly by under 0.01, so a shift of under 0.1 eV means little. Searching 61 defects again, with three times the random moves, found a lower state at 7 of their 183 stable charges (4%).", "notes": ["With one k-point, atoms that should be alike beside a deep defect in silicon can differ in their places and shifts, and the most shifted of them is the one given. This host's narrow gap probably gives it the same error.", "For Be 1s, r²SCAN's initial-state shifts are rough, and so are its screening parts. The whole shifts aren't affected.", "In our tests on a few gas molecules, the frozen core of this PAW file for Si made Si 2p shifts about 10% larger than all-electron ΔSCF's in PySCF with bonds to F or Cl, and about 20% with bonds to O.", "This PAW file for As freezes the shallow 3d shell that holds the hole, which can put its shifts off, above all beside O or F. "], "lines": [{"line": "Be 1s", "atom": "Be1", "which": "the defect's own Be", "neighbours_in_r²SCAN": "4 As at 2.29 to 2.41 Å", "Bader_charge_in_r²SCAN_e": 1.54, "against": "the line of Be_Ga(-1) in the same crystal", "shift_eV": {"r²SCAN": 0.33, "HSE06": 0.34, "PBEsol": 0.31}, "agreement_between_methods": "The three methods agree on the sign. They span 0.03 eV, or 9% of their mean size.", "alignment_and_images_included_in_r²SCAN_eV": 0.15, "reference_sites_in_r²SCAN": [{"neighbours": "4 As at 2.32 Å", "Bader_charge_e": 1.54}]}, {"line": "Si 2p", "atom": "Si2", "which": "the defect's own Si", "neighbours_in_r²SCAN": "4 As at 2.40 to 2.42 Å", "Bader_charge_in_r²SCAN_e": 1.08, "against": "the line of Si_Ga(+1) in the same crystal", "shift_eV": {"r²SCAN": -0.34, "HSE06": -0.35, "PBEsol": -0.31}, "agreement_between_methods": "The three methods agree on the sign. They span 0.04 eV, or 12% of their mean size.", "parts_in_r²SCAN_eV": {"initial_state": -0.33, "screening": -0.01}, "alignment_and_images_included_in_r²SCAN_eV": -0.19, "reference_sites_in_r²SCAN": [{"neighbours": "4 As at 2.40 Å", "Bader_charge_e": 1.15}]}, {"line": "As 3d", "atom": "As6", "which": "the As whose bonds the defect changes most, or one of several such, which is on or near a site of its own, 2.4 Å from the nearest part of the defect", "neighbours_in_r²SCAN": "1 Si at 2.40 Å, 1 Be at 2.41 Å, 1 Ga at 2.53 Å and 1 In at 2.65 Å", "Bader_charge_in_r²SCAN_e": -0.93, "against": "the line of As in the perfect crystal", "shift_eV": {"r²SCAN": 0.23, "HSE06": 0.23, "PBEsol": 0.2}, "agreement_between_methods": "The three methods agree on the sign. They span 0.03 eV, or 14% of their mean size.", "parts_in_r²SCAN_eV": {"initial_state": 0.18, "screening": 0.05}, "alignment_and_images_included_in_r²SCAN_eV": -0.03, "reference_sites_in_r²SCAN": [{"neighbours": "2 Ga at 2.48 Å and 2 In at 2.63 Å", "Bader_charge_e": -0.69}]}], "structure_in_r²SCAN": {"shape": "One Be lies on a 4-fold site of Ga, with 4 As at 2.29 to 2.41 Å. One Si lies on a 4-fold site of In, with 4 As at 2.40 to 2.42 Å. Those two atoms are 4.07 Å apart.", "largest_force_eV_per_Å": 0.02, "triplet_above_the_closed_shell_at_this_structure_and_k_point_eV": 1.16, "nearest_and_most_shifted_atoms": {"columns": "atom, x, y and z (Å from the defect's middle), Bader charge (e), and initial-state shift (eV; As 3d, Be 1s, Ga 2p, In 3d and Si 2p) from its own site in the perfect crystal, or for one of the defect's own atoms from its reference. The initial-state shifts of Ga and In are rough here, with the d shell frozen, which has moved them by up to 0.6 eV, or more than their size", "rows": ["Be1 1.040 0.990 1.440 +1.54 +0.31", "Si2 -1.040 -0.990 -1.440 +1.08 -0.33", "As3 1.030 -0.888 2.755 -0.94 -0.26", "As4 2.990 1.066 0.234 -0.94 -0.28", "As5 1.005 2.956 2.706 -0.93 -0.25", "As6 -0.937 0.880 0.069 -0.93 +0.18", "As7 -1.040 -2.927 0.001 -0.75 +0.39", "As8 0.874 -1.021 -2.916 -0.75 +0.40", "As9 -2.952 -1.018 -2.923 -0.75 +0.44", "Ga10 1.048 -2.985 1.484 +0.67 +0.07", "In11 3.073 -0.965 -1.391 +0.70 +0.01", "Ga12 -3.074 1.001 1.425 +0.67 +0.08", "In13 -1.038 3.050 -1.456 +0.70 +0.02", "Ga14 5.126 1.052 1.472 +0.68 -0.10", "In15 3.108 3.085 -1.422 +0.70 -0.08", "In16 3.058 -1.011 4.410 +0.70 -0.09", "Ga17 -3.072 -3.106 -4.382 +0.68 +0.17"]}, "references": {"Be_Ga(-1)": "One Be lies on a 4-fold site of Ga, with 4 As at 2.32 Å.", "Si_Ga(+1)": "One Si lies on a 4-fold site of Ga, with 4 As at 2.40 Å."}, "primitive_cell_Å": ["4.1530 0.0000 0.0000", "0.0000 4.1530 0.0000", "0.0000 0.0000 5.9224"], "supercell_matrix": [[3, -3, 0], [3, 3, 0], [0, 0, 3]], "nearest_image_Å": 17.6}, "run_times": ["r²SCAN relaxation in VASP, with core levels and a triplet's single point, 3 runs (216 atoms): 878 to 2,156 s each on 16 vCPUs (AMD EPYC).", "r²SCAN relaxation of the perfect cell in VASP, with core levels (216 atoms): 1,506 s on 16 vCPUs (AMD EPYC).", "r²SCAN single point in VASP, and its Bader charges in critic2, 4 runs (216 atoms): 829 to 1,068 s each on 16 vCPUs (AMD EPYC, Intel Xeon).", "r²SCAN single points without a core hole and with each, in VASP, from a semilocal warm-up, 4 runs (216 atoms): 1,099 to 2,499 s each on 16 vCPUs (AMD EPYC).", "HSE06 single point without a core hole, in VASP, from a semilocal warm-up, 4 runs (216 atoms): 2,045 to 3,449 s each on 16 vCPUs (AMD EPYC).", "HSE06 single point with a core hole, in VASP, from a semilocal warm-up, 6 runs (216 atoms): 2,732 to 3,593 s each on 16 vCPUs (AMD EPYC).", "PBEsol single points without a core hole and with each, in VASP, from a semilocal warm-up, 4 runs (216 atoms): 655 to 1,661 s each on 16 vCPUs (AMD EPYC).", "PBEsol single point without a core hole, in VASP, from a semilocal warm-up (216 atoms): 262 s on 16 vCPUs (AMD EPYC)."]}